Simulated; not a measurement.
{"formula": "Rb6CuSi2O8", "space_group": "P-1", "property": "magnetic ordering temperature, exchange couplings and magnons", "method": {"name": "r²SCAN+U (U = 3 eV on Cu) fit to collinear orders' energies, with a classical Monte Carlo", "program": "The DFT code and UppASD 6.0.2", "known_error": "Our tests had too few crystals with such spins to give its error."}, "notes": ["The couplings are from the energies of collinear orders, with the relaxed crystal held. 14 runs were made, in cells of up to 34 atoms. The k-meshes have 16 to 27 points.", "The magnons are from linear spin-wave theory without anisotropy.", "Without a U, this fit gave KCuF₃ five times its measured temperature, so with spins on Cu its temperatures may be far too high.", "The Curie–Weiss temperature is much rougher than an ordering temperature, and can have the wrong sign where couplings compete.", "A coupling's neighbours are the number of such pairs that an atom of its first site has, on average.", "With the same couplings, quantum spins S would have mean-field and Curie–Weiss temperatures (S + 1)/S times as large as these classical ones.", "With a U the couplings and magnons may still be too strong. Classical spins order too low, which can hide that in the temperature.", "The remaining notes are on the crystal's structure and ground state.", "In our tests on ten oxides and oxychlorides of divalent Cu, the gap in r²SCAN with a U missed measured ones by 0.4 eV on average, and was from 1.0 too narrow to 0.4 too wide.", "r²SCAN+U can choose the wrong magnetic order, or give one to a crystal that really has none."], "values": {"neel_temperature_K": 1.7, "mean_field_temperature_K": 3.2, "curie_weiss_temperature_K": -3.0, "model_keeps_the_order": true, "magnon_bandwidth_meV": 1.7, "fastest_magnon_speed_km_per_s": 1.6, "slowest_magnon_speed_km_per_s": 0.2, "mean_spins_with_what_they_induce_μB": {"Cu": 1.0}, "chief_couplings": [{"pair": "Cu–Cu", "distance_Å": 6.46, "neighbours": 2, "spins": "opposed", "J_meV": 0.0}, {"pair": "Cu–Cu", "distance_Å": 6.9, "neighbours": 2, "spins": "parallel", "J_meV": 0.01}, {"pair": "Cu–Cu", "distance_Å": 7.66, "neighbours": 2, "spins": "opposed", "J_meV": -0.28}, {"pair": "Cu–Cu", "distance_Å": 7.76, "neighbours": 2, "spins": "opposed", "J_meV": -0.13}]}, "structure": {"cell": {"a": 6.457, "b": 6.901, "c": 7.76, "alpha": 84.72, "beta": 87.33, "gamma": 69.86}, "sites": [["Rb", "2i", 0.1999, 0.198, 0.5212], ["Rb", "2i", 0.2755, 0.3072, 0.0482], ["Rb", "2i", 0.3444, 0.6696, 0.3349], ["Cu", "1a", 0, 0, 0], ["Si", "2i", 0.2172, 0.7477, 0.7718], ["O", "2i", 0.0095, 0.0416, 0.2465], ["O", "2i", 0.1714, 0.5466, 0.7118], ["O", "2i", 0.2445, 0.7361, 0.9861], ["O", "2i", 0.4281, 0.7827, 0.6693]], "relaxed_in": "r²SCAN+U (U = 3 eV on Cu)", "starting_structure": "a guess, made by putting other elements into another crystal's structure, and relaxing or resizing it with learned potentials"}, "ground_state": {"method": "r²SCAN+U", "program": "dft", "energy_above_hull_meV_per_atom": 0, "magnetic_order": "antiferromagnetic"}, "notes_on_the_results": {"notes": ["They are fitted to E = −Σ J e·e over pairs of unit vectors, so a positive J favours parallel spins. There are 4 couplings, out to 7.8 Å, which take in those of longer bonds. The fit misses the energies by 0.00 meV per spin, where those energies span 0.85 meV per spin.", "All of one atom's couplings add up to: Cu +0.84 meV. In such a sum each counts as positive where it favours this order. In the model, parallel spins lie 0.81 meV per spin above this order, with the structure held.", "In the model this order is stable against every small turn, so no spiral, canting or other order lies lower."]}, "run_times": {"this_property": ["r²SCAN+U single point, 14 runs (34 atoms, spin-polarised): from 15 s (18 k-points) to 70 s (3×3×3 k-mesh) on 16 vCPUs, summing to 6.6 min.", "UppASD, classical Heisenberg Monte Carlo temperature scan with the model's ground state and spin waves (2 spins and 8 couplings per cell, supercells of some thousands of spins): 21 s on 16 vCPUs (AMD EPYC).", "Together these used 1.8 vCPU-hours."]}}